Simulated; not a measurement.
{"molecule": "FeF2(CO)3", "what": "The cross section and rate for the ionisation of tricarbonyldifluoroiron by electrons, with its polarisability, in the gas", "formula": "C3F2FeO3", "ligands": {"CO": "carbonyl"}, "about": "Each species is calculated as one molecule in vacuum, in its lowest form found. Molecules are chosen to fill series, and some have never been made.", "series": ["The ions of Fe(CO)3X2, in the gas", "The ions of FeFₙ(CO)3, in the gas", "The ions of FeF2(CO)ₙ, in the gas"], "method": {"structure": "The lowest form found of the neutral, a quintet, from starts that the learned potential OrbMol-v2 proposed. It was relaxed in ωB97X-D3(BJ), in PySCF.", "cross_section": "The binary-encounter-Bethe (BEB) model of Kim and Rudd (Phys. Rev. A 50, 3954), a formula with no fitted constant, on the binding and kinetic energies of Hartree–Fock orbitals from PySCF 2.15.1. Those are in def2-TZVP. The level with the largest share (99%) of the orbital that ωB97X-D3(BJ)'s ion lacks is moved to ωB97M-V's vertical ionisation energy, as is any that lies above that, and the others keep Hartree–Fock's energies, which are often too deep. The rates depend strongly on those levels, so they're rougher than the peak. It's the total over all the ions that a collision gives, but leaves out excitation followed by autoionisation. Orbitals of like energies are listed together. Atoms beyond Ne have that basis uncontracted, and SBKJC core potentials, after Huo and Kim (Chem. Phys. Lett. 319, 576). Ionisation from those cores is left out.", "on_G₀W₀'s_levels": "The same sum, on ωB97X-D3(BJ)'s orbitals in that basis, with their binding energies from PySCF's G₀W₀ (density-fitted, by analytic continuation), and with no level moved. Each estimates a band of the photoelectron spectrum, without spin–orbit coupling, though beyond about 20 eV a real band often breaks up into satellites. Levels that DFT puts deeper than 40 eV only keep DFT's energies, and are marked so. A level's make-up is Löwdin's, in the free atoms' orbitals. Each spin has levels of its own, which only roughly stand for the ion's multiplets.", "dipole_and_polarisability": "ωB97M-V without its VV10 term, in PySCF, with all electrons in x2c-TZVPPall and diffuse functions. The polarisability is the electronic part alone, from the dipole in small static fields."}, "checks_against_measurements": ["On 1 measured peak cross section of a transition metal's compound, BEB on Hartree–Fock's levels is off by 0.30 Å² (2.0%), but that is too few to judge. BEB on G₀W₀'s levels is off by 9.7%.", "The rates, and the cross sections away from the peak, aren't checked.", "On 23 measured first photoelectron bands of transition metals' compounds (mostly closed shells), G₀W₀ is off by a mean of 0.25 eV (2.6%) and at most 0.7 eV, which passes the limit of 5% that was set beforehand. Their deeper levels aren't checked.", "On 16 measured polarisabilities (of hydrides, halides, three metallocenes and OsO4), ωB97M-V is off by a mean of 0.31 Å³ (3.6%), which passes the limit of 6% that was set beforehand, as do its trends. It had no case like this one, so this counts as unchecked."], "vertical_ionisation_energy_eV": {"ωB97M-V": 9.14, "PBE0-D3(BJ)": 8.97, "r²SCAN-D4": 8.81, "B2GP-PLYP-D3(BJ)": 9.0}, "Hartree–Fock_orbitals_[binding_eV,kinetic_eV,electrons]": [[11.8, 164.4, 1, "moved to the ionisation energy"], [13.2, 127.7, 1], [14.3, 79.5, 1], [14.3, 108.4, 2], [14.6, 101.7, 1], [14.7, 79.5, 3], [14.9, 78.5, 1], [15.3, 82.7, 2], [15.8, 77.3, 1], [15.9, 95.3, 1], [16.4, 171.1, 1], [17.2, 46.3, 2], [17.6, 60.5, 1], [18.4, 54.6, 7], [18.4, 65.2, 2], [18.6, 43.5, 1], [18.8, 94.5, 1], [19.1, 54.5, 3], [19.2, 166.7, 1], [19.5, 131.6, 2], [20.3, 147.3, 1], [22.8, 72.2, 4], [23.5, 71.8, 2], [39.5, 105.2, 4], [42.6, 79.0, 6], [67.1, 101.7, 1], [69.0, 102.4, 2], [80.6, 105.0, 2], [82.5, 106.2, 1], [109.8, 55.7, 1], [120.6, 56.8, 1], [310.4, 436.2, 6], [563.5, 794.4, 6], [712.3, 1013.4, 4]], "BEB_cross_section_Å²": {"10 eV": 0.0197, "12 eV": 0.0685, "15 eV": 0.209, "20 eV": 1.52, "30 eV": 5.26, "50 eV": 9.41, "70 eV": 11.2, "100 eV": 12.0, "200 eV": 11.1, "500 eV": 7.38, "1000 eV": 4.72}, "its_peak": {"eV": 113, "Å²": 12.1}, "BEB_rate_coefficient_for_Maxwellian_electrons_m³_per_s": {"kT = 2 eV": {"value": 5.5e-17, "with_the_methods'_highest_and_lowest_ionisation_energies": [5.5e-17, 6.2e-17]}, "kT = 3 eV": {"value": 6.4e-16, "with_the_methods'_highest_and_lowest_ionisation_energies": [6.4e-16, 6.7e-16]}, "kT = 5 eV": {"value": 6.4e-15, "with_the_methods'_highest_and_lowest_ionisation_energies": [6.4e-15, 6.5e-15]}, "kT = 10 eV": {"value": 5e-14, "with_the_methods'_highest_and_lowest_ionisation_energies": [5e-14, 5e-14]}}, "on_G₀W₀'s_levels": {"G₀W₀_levels_[binding_eV,kinetic_eV,electrons,make-up]": [[8.5, 160.1, 1, "90% Fe 3d"], [10.0, 156.6, 1, "42% Fe 3d, 40% F 2p"], [11.4, 141.7, 2, "66% F 2p, 33% Fe 3d"], [11.4, 153.5, 1, "49% Fe 3d, 24% F 2p"], [11.9, 135.4, 1, "49% F 2p, 47% Fe 3d"], [12.2, 82.5, 1, "90% F 2p"], [12.3, 132.1, 1, "49% Fe 3d, 42% F 2p"], [12.6, 80.3, 2, "95% F 2p"], [12.9, 80.4, 1, "90% F 2p"], [13.2, 99.8, 1, "74% F 2p"], [13.3, 84.9, 2, "94% F 2p"], [13.9, 85.6, 1, "80% F 2p"], [14.3, 143.9, 2, "64% Fe 3d, 34% F 2p"], [15.4, 121.2, 1, "53% F 2p, 39% Fe 3d"], [15.5, 46.7, 2, "44% C 2s, 32% C 2p"], [15.7, 46.8, 1, "42% C 2s, 33% C 2p"], [16.0, 79.9, 1, "32% Fe 3d, 29% C 2s"], [16.6, 44.2, 1, "33% C 2s, 31% C 2p"], [17.0, 56.2, 1, "28% C 2p, 27% C 2s"], [17.6, 55.7, 8, "69% O 2p, 27% C 2p"], [18.0, 55.6, 4, "69% O 2p, 28% C 2p"], [20.6, 72.3, 6, "60% O 2p, 21% O 2s"], [33.7, 106.6, 4, "94% F 2s"], [36.8, 80.2, 6, "58% O 2s"], [61.6, 102.4, 3, "100% Fe 3p", "DFT's"], [67.2, 104.7, 3, "100% Fe 3p", "DFT's"], [97.1, 55.6, 1, "99% Fe 3s", "DFT's"], [102.4, 56.4, 1, "99% Fe 3s", "DFT's"], [283.9, 435.4, 6, "100% C 1s", "DFT's"], [526.8, 793.7, 6, "100% O 1s", "DFT's"], [671.2, 1012.9, 4, "100% F 1s", "DFT's"]], "BEB_cross_section_Å²": {"10 eV": 0.0412, "12 eV": 0.167, "15 eV": 0.871, "20 eV": 3.03, "30 eV": 7.51, "50 eV": 12.2, "70 eV": 14.0, "100 eV": 14.8, "200 eV": 13.3, "500 eV": 8.76, "1000 eV": 5.58}, "its_peak": {"eV": 106, "Å²": 14.8}, "BEB_rate_coefficient_for_Maxwellian_electrons_m³_per_s": {"kT = 2 eV": 1.5e-16, "kT = 3 eV": 1.4e-15, "kT = 5 eV": 1.1e-14, "kT = 10 eV": 7.3e-14}, "agreement": "Its first level, at 8.52 eV, is 7% below ωB97M-V's vertical ionisation energy. Its peak is 22% above that on Hartree–Fock's levels, and its rate at kT = 3 eV is 125% above theirs."}, "in_ωB97M-V": {"dipole_moment_D": 2.31, "mean_polarisability_Å³": 9.94}, "atoms_in_ωB97X-D3(BJ)_Å": "Fe 0.000 0.000 0.000; F -1.483 -0.274 -1.031; F 1.076 -0.123 1.472; C -1.138 1.786 1.054; O -1.749 2.532 1.627; C 0.810 -2.125 -0.646; O 1.119 -3.187 -0.831; C 1.217 1.198 -1.341; O 1.837 1.818 -2.039", "run_times": ["ωB97X-D3(BJ) relaxations of a neutral species, with its vibrations, and its single points in four functionals and with spin–orbit coupling, and its ions at that structure, its Hartree–Fock orbitals and its dipole in small fields, in PySCF (9 atoms): 2,302 s on 8 vCPUs (AMD EPYC).", "ωB97X-D3(BJ) single points of a neutral and its cation, with the neutral's Hartree–Fock orbitals and G0W0 levels, in PySCF (9 atoms): 263 s on 8 vCPUs (AMD EPYC)."]}